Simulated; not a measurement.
{"formula": "TiSnO4", "space_group": "I4_1md", "property": "piezoelectric response", "method": {"name": "r²SCAN, from the Berry phases and stresses of strained cells, the Born charges and the vibrations at Γ, at 0 K", "program": "dft", "known_error": "In our tests of r²SCAN on three crystals like wurtzite, d₃₃ was 2 to 20% from the measured one, and a soft crystal's coefficients, or those whose electrons' and atoms' parts largely cancel, can be much further off."}, "notes": ["The coefficients are the independent ones of one domain, in Voigt's notation, with x along a and y in the plane of a and b. e is for a held strain, and d for a free crystal.", "The values leave out spin–orbit coupling.", "The remaining notes are on the crystal's structure and ground state.", "The gap in r²SCAN is typically 20 to 30% too narrow, by our tests."], "caution": "Some of these results are doubtful; see the notes after them.", "structure": {"cell": {"a": 6.618, "c": 6.177}, "sites": [["Ti", "4a", 0, 0, 0], ["Sn", "4a", 0, 0, 0.4978], ["O", "8b", 0, 0.1932, 0.7589], ["O", "8b", 0, 0.1965, 0.2363]], "relaxed_in": "r²SCAN", "starting_structure": "a calculated one from the Alexandria database"}, "values": {"largest_longitudinal_e_C_per_m2": 0.52, "largest_longitudinal_d_pC_per_N": 2.0, "largest_shear_d_pC_per_N": 4.7, "size_of_hydrostatic_d_pC_per_N": 1.2, "largest_longitudinal_g_mV_m_per_N": 2.5, "largest_thickness_coupling_k2_percent": 0.1, "largest_shear_thickness_coupling_k2_percent": 0.2, "largest_clamped_film_e31f_C_per_m2": 0.55, "largest_harvesting_figure_GPa": 0.3, "e_C_per_m2": {"e15": 0.5, "e31": 0.27, "e33": 0.15}, "d_pC_per_N": {"d15": 4.7, "d31": 0.6, "d33": -0.1}, "elastic_constants_GPa": {"C11": 443, "C12": 14.0, "C13": 161, "C33": 451, "C44": 108, "C66": 40.9}}, "ground_state": {"method": "r²SCAN", "program": "dft", "energy_above_hull_meV_per_atom": 49, "magnetic_order": "none"}, "notes_on_the_results": {"notes": ["The longitudinal e is largest in size along any direction 52° from c, at +0.52 C/m². Of that, +0.02 comes from the electrons with the atoms held, and +0.50 from the atoms' shifts, to which the vibration at 148 cm⁻¹ (61% O, 25% Ti and 15% Sn, by kinetic energy) gives +0.79.", "A plate's most nearly longitudinal thickness vibration has a coupling k² of up to 0.1%, with the plate's normal along (x, y, z) = (0.56, 0.56, 0.62). Along it, the static permittivity with the cell held is 95.1, and the stiffness against stretching is 347 GPa. A shear thickness vibration's k² is up to 0.2%, with the normal along any direction normal to c. Its motion is along (x, y, z) = (0.00, 0.00, 1.00) if the normal lies along x, with an e of 0.50 C/m² in size and a stiffness at zero field of 108 GPa. The static permittivity along that normal is 137.", "In a film that its substrate holds in the plane, the transverse coefficient e₃₁,f, which is the charge on its faces for a stretch in the plane, is up to 0.55 C/m² in size, with the film's normal along (x, y, z) = (0.62, 0.62, 0.49). With that normal, e₃₁,f is −0.55 C/m² for a stretch along (x, y, z) = (−0.35, −0.35, 0.87), against −0.10 for one across that. Of the −0.55, −0.03 comes from the electrons with the atoms held, and −0.52 from the atoms' shifts, to which the vibration at 148 cm⁻¹ (61% O, 25% Ti and 15% Sn, by kinetic energy) gives −1.19. The harvesting figure e₃₁,f²/ε is up to 0.3 GPa, with the normal along (x, y, z) = (0.82, 0.00, 0.58), where e₃₁,f is 0.53 C/m² in size and the film's relative permittivity is 100.", "In size, the largest longitudinal d is 2.0 pC/N, along any direction 55° from c. The largest voltage coefficient g of a plate with electrodes on its faces, which is d over the free crystal's permittivity, both along its normal, is 2.5 mV m/N, along any direction 42° from c. The largest shear coefficient of any cut is 4.7 pC/N in size, with the field along any direction normal to c, and the shear in a plane that contains the field. The hydrostatic coefficient, which is the polarisation that an equal pressure on all sides gives, is 1.2 pC/N in size. For a field along the polar axis, in whichever sense gives the larger result, the least of the three principal strain coefficients is −0.1 pC/N. That is no further from zero than its error of 0.8 pC/N, so its sign isn't settled.", "The remaining notes are on the crystal's structure and ground state.", "Another structure of this formula, one from the Materials Project in space group Cmmm, lies 24 meV per atom below the crystal."]}, "run_times": {"this_property": ["r²SCAN DFPT Γ-point phonons, permittivity and Born charges with their ground state (12 atoms, 5×5×5 k-mesh, 5×5×5 k-mesh for the density and further k-points of its own for the field's response): 26 s on 16 vCPUs (AMD EPYC).", "r²SCAN DFPT Γ-point phonons with their ground state (12 atoms, 8×8×8 k-mesh): 53 s on 16 vCPUs (AMD EPYC).", "r²SCAN single point with Berry-phase polarisation, 5 runs (12 atoms, 5×5×5 k-mesh): 15 to 30 s each on 4 vCPUs (AMD EPYC), summing to 1.9 min.", "Together these used 29 vCPU-minutes."]}}